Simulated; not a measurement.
{"formula": "CdZn4Se4S", "space_group": "Imm2", "property": "self-trapping of a carrier as a small polaron", "of": {"carrier": "electron"}, "method": {"name": "r²SCAN supercell at one k-point, searched from several distortions in PBEsol, with the carrier's self-interaction avoided by taking its energy from an orbital of the distorted, neutral cell and its forces from a run with a twentieth of it", "program": "VASP 6.6.1, with our DFT code for the permittivities", "known_error": "In 34 cases in oxides and halides, of which only three were free holes, it agreed with measurement on whether a carrier traps itself."}, "notes": ["A starting distortion around a single atom was calculated for Zn and Cd, and for no other element.", "Only a few of the crystal's bonds and sites were distorted, so a trap elsewhere isn't ruled out.", "The remaining notes are on the crystal's structure and ground state.", "The gap in r²SCAN is typically 20 to 30% too narrow, by our tests."], "structure": {"cell": {"a": 4.03, "b": 20.11, "c": 5.722}, "sites": [["Cd", "2a", 0, 0, 0], ["Zn", "4d", 0, 0.203, 0.0213], ["Zn", "4d", 0, 0.4007, 0.0198], ["Se", "4d", 0, 0.105, 0.2758], ["Se", "4d", 0, 0.3016, 0.2743], ["S", "2b", 0, 0.5, 0.2309]], "relaxed_in": "r²SCAN", "starting_structure": "a calculated one from the Materials Project"}, "values": {"trapping_energy_eV": 0.0}, "ground_state": {"method": "r²SCAN", "program": "our DFT code", "energy_above_hull_meV_per_atom": 13, "magnetic_order": "none"}, "notes_on_the_results": {"notes": ["The supercell has 50 atoms, and its images lie 9.9 Å apart. In that cell, at one mean-value k-point, away from Γ, VASP relaxed four starting distortions with PBEsol, in which none bound the electron, and then the likeliest of them with r²SCAN. In r²SCAN, at that k-point, the undistorted cell's lowest empty orbital is 43% on Se, 32% on Zn, 13% on S and 13% on Cd, counting only what lies within spheres about the atoms, which would miss much of it if it is s-like.", "No self-trapped electron was found. From the likeliest starting structure it spread too far to count as localised in both functionals, even when the forces that it exerts on the atoms were artificially increased. So the trapping energy is given as 0. A large polaron, wider than the cell, isn't ruled out."]}, "run_times": {"this_property": ["Our DFT code, r²SCAN single point (10 atoms, 40 k-points): 6 s on 4 vCPUs (AMD EPYC 9R45).", "Our DFT code, r²SCAN DFPT Γ-point phonons, permittivity and Born charges with their ground state (10 atoms, 60 k-points, 405-point k-mesh for the density and further k-points of its own for the field's response): 6.5 min on 4 vCPUs (Intel Xeon 6975P-C).", "pydefect, finite-size charge corrections: 3 s on 4 vCPUs (AMD EPYC)."]}}